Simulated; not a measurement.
{"formula": "W2As3", "space_group": "C2/m", "property": "surface energy and work function", "of": {"face": "(1 0 0)", "termination": "As, with As at 0.22 Å, As at 0.43 Å and W at 0.74 Å beneath it as cut"}, "method": {"name": "r²SCAN on a slab", "program": "dft", "known_error": "In our r²SCAN tests, work functions were 0.2 eV too low on average and up to 0.7 (37 faces of 16 crystals), and five elements' mean surface energies within 21% of measurement; compounds' are untested."}, "notes": ["The surface stress is rough: in our test on one face of a metal, it went from 0.8 to 1.9 N/m with the mesh and the thickness.", "The slab is bare and stoichiometric. A learned potential (PET-OMat) chose its cut and starting positions, from which r²SCAN relaxed it. A reconstruction may have been missed, and no other thickness was tried.", "The values leave out spin–orbit coupling."], "values": {"surface_energy_J_per_m2": 0.7, "work_function_eV": 5.22, "tensile_surface_stress_averaged_over_directions_N_per_m": 2.9, "outer_atoms_move_out_from_slab_middle_A": {"As": 0.14}}, "structure": {"cell": {"a": 13.346, "b": 3.319, "c": 9.612, "beta": 124.82}, "sites": [["W", "4i", 0.1529, 0, 0.3727], ["W", "4i", 0.2522, 0, 0.1274], ["As", "4i", 0.0854, 0, 0.8135], ["As", "4i", 0.3752, 0, 0.4542], ["As", "4i", 0.3942, 0, 0.8688]], "relaxed_in": "r²SCAN", "starting_structure": "a calculated one from the Materials Project", "slab": {"atoms": 30, "thickness_A": 16.4, "surface_cell": {"a": 3.32, "b": 9.61, "gamma": 90.0}}}, "ground_state": {"method": "r²SCAN", "program": "dft", "energy_above_hull_meV_per_atom": 0, "magnetic_order": "none"}, "notes_on_the_results": {"notes": ["The cut breaks 6.3 W–As (2.61 Å) and 3.1 As–As (2.49 Å) bonds per nm², besides 3.1 As–As (2.92 Å) contacts, for the two new faces together."]}, "run_times": {"this_property": ["The learned potential PET-OMat, first guess at the structure, which DFT may not use (10 atoms): 8 s on 4 vCPUs (Intel Xeon).", "The learned potential PET-OMat, screening and relaxations of candidate slabs, 3 runs (at most 112 atoms): from 29 s (1 face) to 4.2 min (15 faces) on 16 vCPUs, summing to 5.5 min.", "r²SCAN relaxation in a fixed cell, 4 runs (cell with vacuum): from 53 s (20 atoms, 66 k-points, 6 steps) to 2.6 min (40 atoms, 30 k-points, 6 steps) on 16 vCPUs, summing to 5.6 min.", "r²SCAN single point, 2 runs: 1.9 min (10 atoms, 1,224 k-points) and 2.9 min (30 atoms, 102 k-points, cell with vacuum) on 4 vCPUs (Intel Xeon).", "r²SCAN single point, 6 runs: from 39 s (10 atoms, 1,190 k-points) to 2.5 min (40 atoms, 63 k-points, cell with vacuum) on 16 vCPUs (AMD EPYC), summing to 7.6 min.", "Together these used 5.3 vCPU-hours.", "These runs were for 4 cuts of its faces together."]}}